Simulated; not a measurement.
{"formula": "Mg8In2Ga", "space_group": "C2/m", "property": "relaxed structure and formation energy", "method": {"name": "r²SCAN", "program": "dft", "known_error": "On alloys and other crystals with few anions or none in our tests, it missed measured formation enthalpies by 0.05 eV per atom and volumes by 1.5% on average. Its competing phases and elements may have used any of our builds. Put on one zero, their energies agreed within 0.13 meV per atom in nine of ten, but about one magnetic run in fifty ended in another state."}, "notes": ["A learned potential took the relaxation's first steps, and DFT finished it. No distortion of lower symmetry was looked for, except any that an order of spins or orbitals brings, so the crystal may be unstable against one.", "The hull is built from a list of measured and predicted phases of these elements, in the same method. Most of those were relaxed by a learned potential and then loosely by DFT, which in a few left the potential's cell as it was.", "The states at the Fermi level are averaged over about 0.1 eV.", "A label such as Mg1 counts that element's sites, in the structure's order.", "The formation energy is relative to hcp Mg, tetragonal In and α-Ga.", "Our list of phases has no other structure of this formula, so none was compared."], "structure": {"cell": {"a": 15.885, "b": 4.458, "c": 7.021, "beta": 105.87}, "sites": [["Mg", "4i", 0.0908, 0, 0.4471], ["Mg", "4i", 0.1774, 0, 0.9149], ["Mg", "4i", 0.3626, 0, 0.8151], ["Mg", "4i", 0.4571, 0, 0.2635], ["In", "4i", 0.2778, 0, 0.3536], ["Ga", "2a", 0, 0, 0]], "relaxed_in": "r²SCAN", "before_relaxation": {"source": "a calculated one from the Alexandria database", "space_group": "C2/m", "cell": {"a": 16.128, "b": 4.41, "c": 7.17, "beta": 106.15}, "sites": [["Mg", "4i", 0.0905, 0, 0.4508], ["Mg", "4i", 0.1782, 0, 0.9134], ["Mg", "4i", 0.3643, 0, 0.8183], ["Mg", "4i", 0.4572, 0, 0.2651], ["In", "4i", 0.2772, 0, 0.3523], ["Ga", "2a", 0, 0, 0]]}}, "values": {"formation_energy_eV_per_atom": -0.076, "energy_above_hull_meV_per_atom": 49, "cohesive_energy_eV_per_atom": 2.01, "band_gap_eV": 0.0, "states_at_fermi_level_per_eV_per_atom": 0.36, "unenhanced_sommerfeld_coefficient_mJ_per_K2_per_mol_of_atoms": 0.85, "density_g_per_cm3": 3.43, "volume_Å3_per_atom": 21.74, "magnetic_order": "none", "dimensions_of_bonding": 3, "is_polar": false, "nearest_neighbours_Å": {"Mg–Ga": 3.04, "Mg–In": 3.06, "Mg–Mg": 3.06}, "neighbours": {"Mg1": "1 Ga at 3.08 Å, 8 Mg at 3.11 to 3.24 Å and 3 In (2 at 3.11 and 1 at 3.21 Å) [cuboctahedron]", "Mg2": "1 Ga at 3.04 Å, 3 In (1 at 3.06 and 2 at 3.12 Å) and 8 Mg (4 at 3.10, 3 at 3.20 and 1 at 3.21 Å) [cuboctahedron]", "Mg3": "7 Mg at 3.06 to 3.21 Å, 2 Ga at 3.14 Å and 3 In at 3.15 Å [cuboctahedron]", "Mg4": "9 Mg at 3.06 to 3.24 Å, 1 In at 3.08 Å and 2 Ga at 3.09 Å [cuboctahedron]", "In": "10 Mg at 3.06 to 3.21 Å and 2 In at 3.31 Å [cuboctahedron]", "Ga": "12 Mg at 3.04 to 3.14 Å [cuboctahedron]"}, "lowest_mixture_of_other_formulas": [{"formula": "Mg3In", "space_group": "Pm-3m", "share_of_atoms": 0.582, "formation_energy_eV_per_atom": -0.111, "structure_is_from": "the Materials Project"}, {"formula": "Mg5Ga2", "space_group": "Ibam", "share_of_atoms": 0.255, "formation_energy_eV_per_atom": -0.142, "structure_is_from": "the Materials Project"}, {"formula": "Mg6In2Ga", "space_group": "P-62m", "share_of_atoms": 0.164, "formation_energy_eV_per_atom": -0.145, "structure_is_from": "Alexandria"}], "energy_above_that_mixture_meV_per_atom": 49}, "notes_on_the_results": {"notes": ["No moments survive from a start with parallel spins."]}, "run_times": {"relaxation_and_ground_state": ["The learned potential PET-MAD, first guess at the structure, which DFT may not use (11 atoms): 12 s on 4 vCPUs (Intel Xeon).", "r²SCAN single point, 2 runs (11 atoms): 12 s (144 k-points, light settings) and 19 s (48 k-points, spin-polarised) on 4 vCPUs.", "r²SCAN single point, 2 runs (11 atoms): 9 s (144 k-points, spin-polarised, light settings) and 11 s (432 k-points) on 16 vCPUs (AMD EPYC).", "r²SCAN relaxation, 2 runs (11 atoms): 13 s (200 k-points, 5 steps) and 17 s (432 k-points, 4 steps) on 16 vCPUs (AMD EPYC).", "r²SCAN single point with band energies (11 atoms, 200 k-points, bands at 282 k-points): 12 s on 16 vCPUs (AMD EPYC).", "Together these used 19 vCPU-minutes."]}}